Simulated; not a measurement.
{"formula": "Y2PdZn3Ga4", "space_group": "P-4m2", "property": "plasma frequency and Fermi velocity", "method": {"name": "r²SCAN", "program": "The DFT code and BoltzTraP2 26.3.1", "known_error": "In our tests on 28 metals, its plasma frequencies missed the measured ones by 13% in the median and were mostly too high, most of all in the magnets Fe and FeSn, at 1.7 and 2.6 times the measured."}, "notes": ["BoltzTraP2 interpolated the bands from 276 irreducible k-points. The sums over the Fermi surface are at 300 K, without spin–orbit coupling. The plasma frequency is Drude's, unscreened. All electrons are taken to have one mean free path λ, which isn't calculated. Correlations that make electrons heavier are left out."], "values": {"plasma_frequency_eV": 5.16, "rms_fermi_velocity_1e5_m_per_s": 6.99, "resistivity_times_mean_free_path_1e-16_ohm_m2": 13.9, "lowest_plasma_frequency_eV": 4.9, "highest_plasma_frequency_eV": 5.29, "resistivity_times_mean_free_path_along_best_axis_1e-16_ohm_m2": 13.3, "resistivity_times_mean_free_path_along_worst_axis_1e-16_ohm_m2": 15.4}, "structure": {"cell": {"a": 4.127, "c": 10.569}, "sites": [["Y", "2g", 0, 0.5, 0.2489], ["Pd", "1a", 0, 0, 0], ["Zn", "1b", 0.5, 0.5, 0], ["Zn", "2g", 0, 0.5, 0.6384], ["Ga", "1c", 0.5, 0.5, 0.5], ["Ga", "1d", 0, 0, 0.5], ["Ga", "2g", 0, 0.5, 0.8651]], "relaxed_in": "r²SCAN", "starting_structure": "a calculated one from the Alexandria database"}, "ground_state": {"method": "r²SCAN", "program": "dft", "energy_above_hull_meV_per_atom": 40, "magnetic_order": "none"}, "notes_on_the_results": {"notes": ["The plasma frequency is 5.29 eV in the ab plane and 4.90 along c, with a root mean square of 5.16. On their own k-mesh, these sums have 0.38 states per eV and atom at the Fermi level.", "The resistivity times λ is 13.3 × 10⁻¹⁶ Ω m² in the ab plane and 15.4 along c, with a harmonic mean of 13.9."]}, "run_times": {"this_property": ["r²SCAN single point with band energies (10 atoms, 256 k-points, bands at 50 k-points): 25 s on 4 vCPUs (AMD EPYC).", "r²SCAN single point with band energies, 4 runs (10 atoms, 256 k-points): from 13 s (bands at 126 k-points) to 27 s (bands at 320 k-points) on 16 vCPUs (AMD EPYC), summing to 79 s.", "BoltzTraP2, band interpolation and Boltzmann transport, 3 runs (10 atoms, 6 bands): from 5 s (50 irreducible k-points) to 8 s (276 irreducible k-points) on 4 vCPUs (AMD EPYC), summing to 20 s.", "Together these used 24 vCPU-minutes."]}}